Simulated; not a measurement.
{"formula": "C12H28N4O2P2", "space_group": "P-1", "property": "band gap under pressure", "method": {"name": "r²SCAN+rVV10, from cells of slightly less and more volume with the shape and atoms relaxed, at 0 K", "program": "dft", "known_error": "In our tests of r²SCAN on nine mostly stiff crystals without moments, the gap's dE/d ln V was on average 1.0 eV from the measured one and its dE/dP 7 meV per GPa, though a soft crystal's error per GPa can be many times that."}, "notes": ["Its molecules, chains or layers are only weakly bound to one another, so the modulus, and any slope per GPa, is rough.", "The remaining notes are on the crystal's structure and ground state.", "In a crystal of molecules, the gap in r²SCAN+rVV10 was typically 35 to 45% narrower than by G₀W₀ in our tests."], "caution": "Some of these results are doubtful; see the notes after them.", "structure": {"cell": {"a": 6.137, "b": 8.088, "c": 8.578, "alpha": 74.47, "beta": 84.43, "gamma": 82.7}, "sites": [["C", "2i", 0.0559, 0.412, 0.0285], ["C", "2i", 0.0924, 0.9687, 0.2877], ["C", "2i", 0.131, 0.3125, 0.9281], ["C", "2i", 0.2689, 0.3846, 0.4778], ["C", "2i", 0.3853, 0.5429, 0.2042], ["C", "2i", 0.4461, 0.0876, 0.2502], ["H", "2i", 0.083, 0.998, 0.6884], ["H", "2i", 0.118, 0.9244, 0.176], ["H", "2i", 0.1136, 0.3571, 0.7986], ["H", "2i", 0.1507, 0.8632, 0.3893], ["H", "2i", 0.1447, 0.3033, 0.5458], ["H", "2i", 0.2115, 0.1836, 0.9741], ["H", "2i", 0.2581, 0.4994, 0.5235], ["H", "2i", 0.3499, 0.5733, 0.0771], ["H", "2i", 0.375, 0.6643, 0.2396], ["H", "2i", 0.4328, 0.3134, 0.4972], ["H", "2i", 0.4963, 0.0529, 0.1352], ["H", "2i", 0.4468, 0.5204, 0.7812], ["H", "2i", 0.5084, -0.0198, 0.3488], ["H", "2i", 0.5262, 0.2001, 0.2509], ["P", "2i", 0.0739, 0.3139, 0.2445], ["O", "2i", 0.1499, 0.6994, 0.6725], ["N", "2i", 0.2088, 0.1182, 0.2745], ["N", "2i", 0.2268, 0.4344, 0.306]], "relaxed_in": "r²SCAN+rVV10", "starting_structure": "a measured one from the Crystallography Open Database"}, "values": {"gap_slope_with_pressure_meV_per_GPa": -97.8, "gap_slope_with_log_volume_eV": 1.0, "least_direct_gap_slope_with_log_volume_eV": 0.45, "hydrostatic_bulk_modulus_GPa": 10.3}, "ground_state": {"method": "r²SCAN+rVV10", "program": "dft", "energy_above_hull_meV_per_atom": 160, "band_gap_eV": 2.92, "magnetic_order": "none"}, "notes_on_the_results": {"notes": ["With 2% less and more volume (steps of 0.02 in ln V), and the shape and atoms relaxed, the pressure changes by +0.23 and −0.19 GPa, which is a bulk modulus of 10.3 GPa. Each 1% of volume changes a by 0.27%, b by 0.49% and c by 0.28%, and the angles too.", "The r²SCAN+rVV10 gap changes by −20 meV when squeezed and by +21 meV when stretched, so dE/d ln V is 1.00 eV and dE/dP is −97.8 meV per GPa.", "The least direct gap changes by −8 meV when squeezed and by +10 meV when stretched, so its dE/d ln V is 0.45 eV and its dE/dP is −44.2 meV per GPa.", "A slope of under 1 eV in the volume is within the method's error, so even its sign is unsure.", "The remaining notes are on the crystal's structure and ground state.", "Its volume ends 8% smaller than in the measured structure from which it began. The calculation leaves out thermal and zero-point expansion."]}, "run_times": {"this_property": ["r²SCAN+rVV10 relaxation in a fixed cell, 11 runs (48 atoms, 96 k-points): from 21 s (1 step) to 1.8 min (9 steps) on 16 vCPUs, summing to 10 min.", "r²SCAN+rVV10 single point with band energies, 3 runs (48 atoms, 24 k-points): from 12 s to 20 s (both of those: bands at 77 k-points) on 16 vCPUs, summing to 46 s.", "Together these used 3.0 vCPU-hours."]}}